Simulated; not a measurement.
{"formula": "CsLuS2", "space_group": "R-3m", "property": "electronic permittivity and Born charges", "method": {"name": "HSE06 perturbation theory, with the ions held, on the structure from r²SCAN+rVV10", "program": "dft", "known_error": "In our tests of HSE06 on 19 crystals without moments, the electronic permittivity was typically 2% from the measured one, and at worst 35% too low."}, "notes": ["The indices and the reflectance, at normal incidence, hold well below the gap and above the vibrations, and the polarisability is by Clausius and Mossotti's relation. A single permittivity is a mean over directions, and the single index and the reflectance follow from the mean electronic permittivity. The principal indices are listed lowest first, and the birefringence is their spread.", "Tensors have x along a and y in the plane of a and b, and a Born tensor is that of the atom at its site's listed position, with a row for each direction of the field.", "The structure's stability wasn't tested in HSE06.", "The remaining notes are on the crystal's structure and ground state.", "The gap in r²SCAN+rVV10 is typically 20 to 30% too narrow, by our tests."], "structure": {"cell": {"a": 3.97, "c": 23.994}, "sites": [["Cs", "3a", 0, 0, 0], ["Lu", "3b", 0, 0, 0.5], ["S", "6c", 0, 0, 0.2267]], "relaxed_in": "r²SCAN+rVV10", "starting_structure": "a calculated one from the Materials Project"}, "values": {"electronic_permittivity": 4.59, "refractive_index": 2.14, "principal_refractive_indices": [2.076, 2.175, 2.175], "birefringence": 0.099, "reflectance_below_the_gap": 0.132, "electronic_polarisability_Å3_per_formula_unit": 14.2, "electronic_permittivity_tensor": [[4.73, 0, 0], [0, 4.73, 0], [0, 0, 4.31]], "born_charges_e": [{"site": "Cs", "mean": 1.47, "tensor": [[1.11, 0, 0], [0, 1.11, 0], [0, 0, 2.19]]}, {"site": "Lu", "mean": 3.4, "tensor": [[4.1, 0, 0], [0, 4.1, 0], [0, 0, 2.02]]}, {"site": "S", "mean": -2.44, "tensor": [[-2.6, 0, 0], [0, -2.6, 0], [0, 0, -2.11]]}]}, "ground_state": {"method": "r²SCAN+rVV10", "program": "dft", "energy_above_hull_meV_per_atom": 0, "magnetic_order": "none"}, "run_times": {"this_property": ["HSE06 single point (4 atoms, 32 k-points): 6 s on 16 vCPUs (AMD EPYC).", "HSE06 DFPT permittivity and Born charges with their ground state (4 atoms, 32 k-points, further k-points of its own for the field's response): 26 s on 16 vCPUs (AMD EPYC).", "Together these used 8.5 vCPU-minutes."]}}